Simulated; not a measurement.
{"formula": "V2MoO8", "space_group": "C2/m", "property": "orbital make-up of the electronic states", "method": {"name": "r²SCAN, with Löwdin's projections of the states", "program": "our DFT code", "known_error": "In our tests on 61 crystals, our DFT code and VASP agreed within 0.05 eV on a centre and 1 point on a share nine times in ten, but another choice of orbitals often changes a share by 10 to 60% of itself, and typically moves a centre by 0.1 eV, or by 0.3 for an early metal's d and 0.7 for a metal's p."}, "notes": ["Our DFT code projects the states on free atoms' orbitals, made orthogonal by Löwdin's method, and our own script averages over energy, so counts and shares are approximate.", "A shell's centre is the mean energy of the middle 80% of its filled states, over all its element's atoms, and its marks are the means around their 10% and 90% points. Its count includes its share of the bonds, so a formally empty shell has one too.", "What a shell has below the lowest energy that is counted, as in the 2s bands of N, O and F, is left out, so its count can be short.", "Energies are from the valence-band top, and states are counted down to −12 eV. A shell may have gaps between its marks, so its centre is a mean and needn't be a level. Weight in a distant band can pull a mark far out, and the centre too.", "The shares of the highest filled and the lowest empty state are means over any states that are degenerate with them. Those within 0.3 eV can differ, since a flatter band nearby can outweigh that state.", "The rest of the states lies in shells that aren't named, such as most elements' outer s, or in no orbital, as between the atoms. Most metals' empty p shells aren't projected on, so their neighbours' counts and shares take in part of that weight.", "The remaining notes are on the crystal's structure and ground state.", "A real form can lie above another if it is made at high pressure or temperature. DFT can also misrank two forms, as r²SCAN puts rutile above anatase, and hcp Co above bcc."], "caution": "The crystal's structure or ground state is in some doubt; see the notes after the results.", "values": {"filled_shells": {"V 3d": {"electrons_per_atom": 2.9, "centre_eV": -3.81, "lower_mark_eV": -5.4, "upper_mark_eV": -2.0}, "Mo 4d": {"electrons_per_atom": 3.3, "centre_eV": -4.71, "lower_mark_eV": -6.7, "upper_mark_eV": -2.8}, "O 2p": {"electrons_per_atom": 4.7, "centre_eV": -2.87, "lower_mark_eV": -5.3, "upper_mark_eV": -0.8}}, "shares_within_0.3_eV_of_the_valence_band_top_percent": {"O 2p": 98, "V 3d": 1, "the rest": 1}, "shares_within_0.3_eV_of_the_conduction_band_bottom_percent": {"Mo 4d": 90, "O 2p": 9, "the rest": 1}, "shares_of_the_highest_filled_state_percent": {"O 2p": 99}, "shares_of_the_lowest_empty_state_percent": {"Mo 4d": 100}}, "structure": {"cell": {"a": 19.188, "b": 3.71, "c": 3.857, "beta": 90.21}, "sites": [["V", "4i", 0.1896, 0, 0.091], ["Mo", "2a", 0, 0, 0], ["O", "2b", 0, 0.5, 0], ["O", "2c", 0, 0, 0.5], ["O", "4i", 0.0987, 0, 0.0045], ["O", "4i", 0.189, 0, 0.5026], ["O", "4i", 0.2913, 0, 0.9935]], "relaxed_in": "r²SCAN", "starting_structure": "a calculated one from the Materials Project"}, "ground_state": {"method": "r²SCAN", "program": "our DFT code", "energy_above_hull_meV_per_atom": 72, "magnetic_order": "none"}, "notes_on_the_results": {"notes": ["The remaining notes are on the crystal's structure and ground state.", "Another structure of this formula, one from the Materials Project in space group Cm, lies 48 meV per atom below the crystal.", "In r²SCAN, a gap as narrow as this crystal's is often half the real one, or less."]}, "run_times": {"this_property": ["Our DFT code, r²SCAN single point with density of states (11 atoms, 8×8×8 k-mesh, 15×15×15 k-mesh for the density of states): 50 s on 16 vCPUs (Intel Xeon)."]}}